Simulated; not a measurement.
{"formula": "K2S", "space_group": "Fm-3m", "property": "the gap in a hybrid whose share of exact exchange follows the crystal's screening", "method": {"name": "a dielectric-dependent hybrid, starting from the crystal as relaxed in r²SCAN+rVV10", "program": "dft", "run_in": "DD-r²SCANH", "in_general": "DD-r²SCANH is r²SCAN with a share 1/ε∞ of exact exchange at every range. Elements beyond Ni bring spin–orbit coupling, except beside some lanthanides. Zero-point motion, narrowing wide gaps by up to 1 eV, is omitted. Allowing for both, over 39 solids (Riemelmoser et al., 2026, Nat. Commun. 17, 8323) its mean error was 0.1 eV for gaps under 4.5 eV and 0.4 above. HSE06 rivals it only below 2 eV. The DFT code gives the permittivity and the levels, and our own scripts find the band edges among them.", "caveats": ["This hybrid has no fitted number, but its authors chose r²SCAN as its base by agreement with measured band gaps, and this crystal may have been among those compared."]}, "notes": ["That share is the inverse of the electronic permittivity, which by perturbation theory in r²SCAN is 2.92."], "structure": {"cell": {"a": 7.358}, "sites": [["K", "8c", 0.25, 0.25, 0.25], ["S", "4a", 0, 0, 0]], "relaxed_in": "r²SCAN+rVV10", "starting_structure": "a measured one from the Crystallography Open Database"}, "values": {"band_gap_by_DD-r²SCANH_in_eV": 4.76, "excess_of_the_least_direct_gap_over_the_band_gap_by_DD-r²SCANH_in_eV": 0.2, "electronic_permittivity_by_r²SCAN": 2.92}, "notes_on_the_results": {"notes": ["The DFT code calculated the crystal as relaxed in r²SCAN+rVV10, with no atom moved, in the dielectric-dependent hybrid DD-r²SCANH, which here is r²SCAN with 34.3% exact exchange at every range.", "Band gap in DD-r²SCANH, without spin–orbit coupling: 4.76 eV, indirect, from X to Γ. The least direct gap is 4.97 eV, at Γ."]}, "run_times": {"this_calculation": ["r²SCAN DFPT permittivity and Born charges with their ground state (3 atoms, 5×5×5 k-mesh, 6×6×6 k-mesh for the field's response in a reduced basis): 17 s on 4 vCPUs (AMD EPYC).", "r²SCAN-based global hybrid single point with band energies (3 atoms, 5×5×5 k-mesh, bands at 3 k-points): 42 s on 16 vCPUs (Intel Xeon).", "Together these used 12 vCPU-minutes."]}}